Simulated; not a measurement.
{"formula": "Eu3MgTa2O9", "space_group": "P-3m1", "property": "Bader charges", "method": {"name": "r²SCAN, with Bader's analysis of the density", "program": "our DFT code", "known_error": "In our tests on over 100 crystals, our DFT code's and VASP's mean charges of an element differed by 0.01 e in the median, and by about 0.3 e at most, in perchlorates, where our DFT code's match a calculation with all the electrons."}, "notes": ["A Bader charge is not an oxidation state: in a salt it's usually smaller, and in an alloy it also counts how the atoms share the space.", "Our own script averages the atoms' charges, and gives any maximum of the density on a bond between two like atoms of a non-metal or metalloid to those atoms.", "The values leave out spin–orbit coupling.", "The remaining notes are on the crystal's structure and ground state.", "r²SCAN can make the volume of a compound of divalent Eu 5% too small.", "r²SCAN puts europium's filled 4f states too high, so the real gap may be much wider than r²SCAN's.", "With spin–orbit coupling a gap in r²SCAN is usually too narrow, so it needn't be nearer the real one than the gap without.", "r²SCAN can choose the wrong magnetic order, or give one to a crystal that really has none."], "caution": "The crystal's structure or ground state is in some doubt; see the notes after the results.", "structure": {"cell": {"a": 5.643, "c": 6.938}, "sites": [["Eu", "1a", 0, 0, 0], ["Eu", "2d", "1/3", "2/3", 0.3408], ["Mg", "1b", 0, 0, 0.5], ["Ta", "2d", "1/3", "2/3", 0.8218], ["O", "3e", 0.5, 0, 0], ["O", "6i", 0.1687, 0.8313, 0.671]], "relaxed_in": "r²SCAN", "starting_structure": "a calculated one from the Open Quantum Materials Database"}, "values": {"mean_charges_e": {"Eu": 1.64, "Mg": 1.76, "Ta": 2.94, "O": -1.4}, "mean_basin_volumes_Å3": {"Eu": 17.6, "Mg": 4.3, "Ta": 8.7, "O": 13.0}}, "ground_state": {"method": "r²SCAN", "program": "our DFT code", "energy_above_hull_meV_per_atom": 4, "magnetic_order": "ferromagnetic"}, "notes_on_the_results": {"notes": ["The remaining notes are on the crystal's structure and ground state.", "Going by its formulas, the lowest mixture of competing phases holds more trivalent Eu than the crystal does. r²SCAN binds that ion too weakly, and so puts the crystal too low against that mixture."]}, "run_times": {"this_property": ["Our DFT code, r²SCAN single point with Bader charges (15 atoms, 288 k-points, spin-polarised): 33 s on 16 vCPUs (Intel Xeon)."]}}